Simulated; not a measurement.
{"formula": "Sr2MgRh4Bi3", "space_group": "P-4m2", "property": "orbital make-up of the electronic states", "method": {"name": "r²SCAN, with Löwdin's projections of the states", "program": "our DFT code", "known_error": "In our tests on 61 crystals, our DFT code and VASP agreed within 0.05 eV on a centre and 1 point on a share nine times in ten, but another choice of orbitals often changes a share by 10 to 60% of itself, and typically moves a centre by 0.1 eV, or by 0.3 for an early metal's d and 0.7 for a metal's p."}, "notes": ["Our DFT code projects the states on free atoms' orbitals, made orthogonal by Löwdin's method, and our own script averages over energy, so counts and shares are approximate.", "A shell's centre is the mean energy of the middle 80% of its filled states, over all its element's atoms, and its marks are the means around their 10% and 90% points. Its count includes its share of the bonds, so a formally empty shell has one too.", "Energies are from the Fermi level, and states are counted down to −12 eV, or −17 for Bi 6s and Bi 6p. A shell may have gaps between its marks, so its centre is a mean and needn't be a level. Weight in a distant band can pull a mark far out, and the centre too.", "Densities of states are of both spins, and are converged to about 5%, except beside narrow peaks and in dips. Those at the Fermi level are averaged over about 0.1 eV, so beside a steep edge they take in its tail.", "The rest of the states lies in shells that aren't named, such as most elements' outer s, or in no orbital, as between the atoms. Most metals' empty p shells aren't projected on, so their neighbours' counts and shares take in part of that weight.", "The empty d shell of Sr is projected on for the shares, and not for the counts.", "The d shell of Sr is wide enough to take in part of the neighbours' states, so its weight at the Fermi level can be too high.", "These states are calculated without spin–orbit coupling, which would split Bi 6p."], "structure": {"cell": {"a": 4.49, "c": 11.392}, "sites": [["Sr", "2g", 0, 0.5, 0.2489], ["Mg", "1a", 0, 0, 0], ["Rh", "1c", 0.5, 0.5, 0.5], ["Rh", "1d", 0, 0, 0.5], ["Rh", "2g", 0, 0.5, 0.868], ["Bi", "1b", 0.5, 0.5, 0], ["Bi", "2g", 0, 0.5, 0.6328]], "relaxed_in": "r²SCAN", "starting_structure": "a calculated one from the Alexandria database"}, "values": {"filled_shells": {"Rh 4d": {"electrons_per_atom": 8.7, "centre_eV": -2.22, "lower_mark_eV": -4.0, "upper_mark_eV": -1.1}, "Bi 6s": {"electrons_per_atom": 1.7, "centre_eV": -11.63, "lower_mark_eV": -12.0, "upper_mark_eV": -8.2}, "Bi 6p": {"electrons_per_atom": 3.6, "centre_eV": -3.55, "lower_mark_eV": -5.0, "upper_mark_eV": -0.8}}, "states_at_the_fermi_level_per_eV_per_atom": 0.61, "mean_states_per_eV_per_atom_in_ranges_from_the_fermi_level": {"−1.5 to 0 eV": 0.63, "−0.3 to 0 eV": 0.57, "0 to 0.3 eV": 0.71, "0 to 1.5 eV": 0.5}, "shares_at_the_fermi_level_percent": {"Rh 4d": 46, "Bi 6p": 28, "Sr 4d": 15, "Bi 6s": 1, "the rest": 10}, "states_at_the_fermi_level_per_eV_per_atom_of_its_element": {"Sr 4d": 0.45, "Rh 4d": 0.7, "Bi 6s": 0.026, "Bi 6p": 0.57}}, "ground_state": {"method": "r²SCAN", "program": "our DFT code", "energy_above_hull_meV_per_atom": 62, "magnetic_order": "none"}, "notes_on_the_results": {"notes": ["Within 1.5 eV of the Fermi level the density of states, per eV and atom and averaged over about 0.1 eV, is highest (1.49) at the lower end of that range. Within 1.5 eV of the Fermi level it is lowest (0.30) at +1.45 eV."]}, "run_times": {"this_property": ["Our DFT code, r²SCAN single point with density of states, 2 runs (10 atoms, 192 k-points, 1,350-point k-mesh for the density of states): 33 to 37 s each on 16 vCPUs (AMD EPYC).", "Of these, the runs added for the analysis of the shells (methods run: r²SCAN) used 9.9 vCPU-minutes.", "Of these, the runs added for the analysis of the Fermi level (methods run: r²SCAN) used 8.8 vCPU-minutes.", "A calculation may also rest on runs that weren't added for it."]}}